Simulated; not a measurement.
{"formula": "SrIrIn6", "space_group": "Pmma", "property": "surface energy and work function", "of": {"face": "(0 1 1)", "termination": "Sr (out of SrIn2), with In at 1.01 Å, In at 1.25 Å, 2 In (out of SrIn2) at 1.72 Å and Ir at 2.28 Å beneath it as cut"}, "method": {"name": "r²SCAN on a slab", "program": "dft", "known_error": "In our r²SCAN tests, work functions were 0.2 eV too low on average and up to 0.7 (37 faces of 16 crystals), and five elements' mean surface energies within 21% of measurement; compounds' are untested."}, "notes": ["The surface stress is rough: in our test on one face of a metal, it went from 0.8 to 1.9 N/m with the mesh and the thickness.", "The cut isn't flat, but goes round some atoms.", "The slab is bare and stoichiometric. A learned potential (PET-OMat) chose its cut and starting positions, from which r²SCAN relaxed it. A reconstruction may have been missed, and no other thickness was tried.", "The values leave out spin–orbit coupling."], "structure": {"cell": {"a": 8.554, "b": 4.376, "c": 10.613}, "sites": [["Sr", "2e", 0.25, 0, 0.2937], ["Ir", "2e", 0.25, 0, 0.8579], ["In", "2a", 0, 0, 0], ["In", "2d", 0, 0.5, 0.5], ["In", "2e", 0.25, 0, 0.6021], ["In", "2f", 0.25, 0.5, 0.0428], ["In", "4j", 0.0612, 0.5, 0.7802]], "relaxed_in": "r²SCAN", "starting_structure": "a calculated one from the Open Quantum Materials Database", "slab": {"atoms": 48, "thickness_A": 12.1, "surface_cell": {"a": 8.55, "b": 11.48, "gamma": 90.0}}}, "values": {"surface_energy_J_per_m2": 0.7, "work_function_eV": 3.19, "tensile_surface_stress_averaged_over_directions_N_per_m": 0.9, "outer_atoms_move_out_from_slab_middle_A": {"Sr": -0.42}}, "ground_state": {"method": "r²SCAN", "program": "dft", "energy_above_hull_meV_per_atom": 0, "magnetic_order": "none"}, "notes_on_the_results": {"notes": ["The cut breaks 20.4 In–In (3.09 to 3.31 Å), 14.3 Sr–In (3.45 to 3.78 Å) and 6.1 Ir–In (2.84 to 2.94 Å) bonds per nm², for the two new faces together.", "Another cut of this face gives 0.77 J/m²."]}, "run_times": {"this_property": ["The learned potential PET-OMat, first guess at the structure, which DFT may not use (16 atoms): 16 s on 4 vCPUs (AMD EPYC).", "The learned potential PET-OMat, screening and relaxations of candidate slabs, 3 runs (at most 112 atoms): from 48 s (1 face) to 6.3 min (13 faces) on 16 vCPUs (AMD EPYC), summing to 7.9 min.", "r²SCAN relaxation in a fixed cell, 8 runs (cell with vacuum): from 29 s (16 atoms, 45 k-points, 5 steps) to 3.8 min (64 atoms, 20 k-points, 7 steps) on 16 vCPUs (AMD EPYC), summing to 13 min.", "r²SCAN single point, 12 runs: from 17 s (16 atoms, 637 k-points) to 3.1 min (64 atoms, 42 k-points, cell with vacuum) on 16 vCPUs (AMD EPYC), summing to 12 min.", "Together these used 8.8 vCPU-hours.", "These runs were for 8 cuts of its faces together."]}}